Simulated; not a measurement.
{"formula": "KSb", "space_group": "P2_1/c", "property": "relaxed structure and ground state", "method": {"name": "BEEF-vdW", "program": "VASP 6.6.1", "in_general": "The crystal is relaxed with density functional theory in VASP, a plane-wave PAW code, using BEEF-vdW, a nonlocal van der Waals functional that was trained on molecules, solids and surfaces, with spin. DFT starts from a learned potential's guess (PET-MAD or PET-OMat) where that lies near the starting structure, and from the starting structure too where the guess goes far. A few collinear magnetic orders are tried wherever a moment survives, and the relaxation keeps the starting symmetry unless such an order lowers it. All this is at 0 K, for perfectly ordered crystals, without zero-point energy, spin–orbit coupling or a Hubbard U. VASP gives the energies, forces and stresses, and our own optimiser moves the atoms and the cell, with the stress corrected for the finite cutoff."}, "structure": {"cell": {"a": 7.366, "b": 7.123, "c": 13.719, "beta": 115.25}, "sites": [["K", "4e", 0.2197, 0.1013, 0.3309], ["K", "4e", 0.2402, 0.6665, 0.5332], ["Sb", "4e", 0.3202, 0.1668, 0.6231], ["Sb", "4e", 0.3221, 0.6004, 0.2867]], "relaxed_in": "BEEF-vdW", "starting_structure": "a measured one from the Crystallography Open Database", "before_relaxation": {"space_group": "P2_1/c", "cell": {"a": 7.156, "b": 6.917, "c": 13.355, "beta": 115.17}, "sites": [["K", "4e", 0.2189, 0.101, 0.3318], ["K", "4e", 0.2395, 0.6668, 0.5317], ["Sb", "4e", 0.3191, 0.1662, 0.6231], ["Sb", "4e", 0.3222, 0.6009, 0.2865]]}}, "values": {"volume_Å3_per_atom": 40.69, "density_g_per_cm3": 3.28, "formation_energy_eV_per_atom": -0.474, "band_gap_eV": 0.68, "least_direct_gap_eV": 0.7, "magnetic_order": "none"}, "measured": ["Measured at an unlisted temperature: a = 7.156 Å, b = 6.917 Å, c = 13.355 Å and β = 115.17° (Zeitschrift für Kristallographie 155, 307, 1981; COD 8103558). The relaxed volume is 8.8% larger. In the measured cell, the relaxed fractional coordinates put every atom within 0.02 Å of its measured place."], "notes_on_the_results": {"notes": ["Relaxed KSb: space group P2_1/c, 16 atoms in the primitive cell, 40.69 Å³ per atom, 3.28 g/cm³", "Neighbours: K1 has 6 Sb at 3.61 to 3.78 Å and 2 K at 3.96 and 4.12 Å [1 more Sb at 4.32 Å]. K2 has 6 Sb at 3.65 to 3.94 Å and 3 K (1 at 3.96, 1 at 4.03 and 1 at 4.12 Å) [1 more Sb at 4.44 Å]. Sb1 has 2 Sb at 2.91 and 2.94 Å (110° apart) and 6 K at 3.63 to 3.94 Å [1 more K at 4.44 Å]. Sb2 has 2 Sb at 2.91 and 2.94 Å (114° apart) and 6 K at 3.61 to 3.75 Å [1 more K at 4.32 Å].", "Formation energy: −0.474 eV per atom, from bcc K (space group Im-3m) and rhombohedral Sb (space group R-3m).", "Magnetism: no moments survive from a start with parallel spins.", "Band gap (BEEF-vdW): 0.68 eV, indirect, from a point near k = (0.13, 0, 0.25) to a point near k = (0.24, 0, −0.04). At their nearest, the two edges' k-points lie 0.14 Å⁻¹ apart. The least direct gap is 0.70 eV, at a point near k = (0.24, 0, −0.04). Here k is in the reciprocal axes of the conventional cell."]}, "run_times": {"this_calculation": ["VASP, BEEF-vdW single point (16 atoms, 8 k-points, spin-polarised, light settings): 3.1 min on 32 vCPUs (AMD EPYC).", "The learned potential PET-OMat, finite-difference Hessian to precondition DFT's relaxation, 2 runs (16 atoms): 7 to 15 s each on 4 vCPUs (AMD EPYC).", "VASP, BEEF-vdW relaxation, 2 runs (16 atoms): 11 min (36 k-points, 3 steps) and 16 min (18 k-points, 6 steps) on 32 vCPUs (AMD EPYC).", "VASP, BEEF-vdW single point with band energies (16 atoms, 36 k-points, bands at 92 k-points): 9.8 min on 32 vCPUs (AMD EPYC).", "Together these used 21 vCPU-hours."]}}